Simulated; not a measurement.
{"formula": "LaCe2O4I", "space_group": "P4/mmm", "property": "effective masses", "method": {"name": "r²SCAN+U without spin–orbit coupling or phonons, as the bare bands' conductivity masses, averaged over each edge's carriers at 300 K", "program": "The DFT code and BoltzTraP2 26.3.1"}, "notes": ["A carrier's mass is the harmonic mean over directions.", "The distance to the next band is the least at one k-point, among the states within 0.1 eV of the edge.", "A density-of-states mass is that of one band with both spins which would hold as many carriers.", "Spin–orbit coupling on its heavy atoms can change the masses markedly.", "The moments are held in their order, which a real crystal may have lost at 300 K. Another order, even of nearly the same energy, can halve or double a heavy mass.", "Values are capped at 50 mₑ. A heavier mass is only rough, and the interpolation's noise can make it far too light.", "These masses can depend strongly on the U, and with the same U two codes differed by a quarter in one of our tests. Real carriers in such a crystal may hop as small polarons, which are left out.", "The remaining notes are on the crystal's structure and ground state.", "In our tests on UO₂, CeO₂ and CeF₃, the gap in r²SCAN+U was about 1 to 3 eV too narrow (against the measured gaps in Chen and Kaltsoyannis, J. Phys. Chem. C 126, 11426, 2022; Lukens et al., Chemical Science, 2023; and Itoh et al., Journal of Luminescence, 2009).", "r²SCAN+U can choose the wrong magnetic order, or give one to a crystal that really has none."], "caution": "Some of these results are doubtful; see the notes after them.", "structure": {"cell": {"a": 4.121, "c": 9.766}, "sites": [["La", "1a", 0, 0, 0], ["Ce", "2h", 0.5, 0.5, 0.2526], ["O", "4i", 0, 0.5, 0.1516], ["I", "1b", 0, 0, 0.5]], "relaxed_in": "r²SCAN+U (U = 1 eV on Ce)", "starting_structure": "a calculated one from the Alexandria database"}, "values": {"electron_mass_mₑ": 1.4, "electron_masses_by_direction_mₑ": {"in the ab plane": 1.5, "along c": 1.3}, "electron_density_of_states_mass_mₑ": 1.1, "effective_density_of_conduction_states_at_300_K_per_cm3": 3e+19, "conduction_bottom_at": "M", "distance_to_the_next_conduction_band_of_its_spin_eV": 0.5, "distance_to_the_conduction_bottom_of_the_other_spin_eV": 0.03, "hole_mass_mₑ": 6.3, "hole_masses_by_direction_mₑ": {"in the ab plane": 4.3, "along c": "over 50"}, "hole_density_of_states_mass_mₑ": 3.5, "effective_density_of_valence_states_at_300_K_per_cm3": 1.6e+20, "valence_top_at": "M", "distance_to_the_next_valence_band_of_its_spin_eV": 0.08, "distance_to_the_valence_top_of_the_other_spin_eV": 2.75}, "ground_state": {"method": "r²SCAN+U", "program": "dft", "energy_above_hull_meV_per_atom": 27, "magnetic_order": "ferromagnetic", "kind_of_order_is_decided_in_this_method": false}, "notes_on_the_results": {"notes": ["Holes, whose edge lies at M: 4.26 mₑ in the ab plane and 130 along c, with a harmonic mean of 6.28. Their density-of-states mass, that of one band with both spins which would hold as many carriers as all their valleys do, is 3.49 mₑ. At the edge's own wavevector, the next band of its spin lies 0.22 eV lower. Among the states within 0.1 eV of the edge, that vertical distance falls to about 0.08 eV. The other spin's edge lies about 2.75 eV lower.", "The gap of these bands, 0.58 eV, is well under HSE06's, 1.70, so their edges may be other states than the real ones, or have other shapes.", "The conduction band may be cerium's 4f, which r²SCAN misplaces.", "The remaining notes are on the crystal's structure and ground state.", "The magnetic order is undecided, since the lowest states are too close to rank with confidence."], "on_the_method": {"known_error": "We have no test on magnets or on bands as narrow as its holes', whose masses depend strongly on the functional and the U, and whose real carriers often hop as small polarons."}}, "run_times": {"this_property": ["r²SCAN+U single point with band energies (8 atoms, 256 k-points, bands at 40 k-points, spin-polarised): 74 s on 4 vCPUs (Intel Xeon).", "r²SCAN+U single point with band energies, 4 runs (8 atoms, 256 k-points, spin-polarised): from 20 s (bands at 117 k-points) to 48 s (bands at 320 k-points) on 16 vCPUs (Intel Xeon), summing to 2.2 min.", "BoltzTraP2, band interpolation and Boltzmann transport (8 atoms, 4 bands, 206 irreducible k-points): 6 s on 4 vCPUs (AMD EPYC).", "Together these used 40 vCPU-minutes."]}}